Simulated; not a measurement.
{"formula": "Rb3NaRu2O8", "space_group": "P-3m1", "property": "band gap", "method": {"name": "HSE06, without phonons or spin–orbit coupling", "program": "dft", "known_error": "In our one test on a magnet of a 4d or 5d metal HSE06's gap was about 2 eV wider than the measured one, and in 44 magnetic insulators of 3d metals it missed by 0.7 eV on average."}, "notes": ["Whether the gap is direct is judged in the zone of the magnetic cell, which is twice as large as the crystal's primitive cell and folds its bands.", "Excitations within a partly filled d shell can absorb light far below this gap.", "An atomic sphere holds only a third to three quarters of a 4d or 5d ion's spin.", "The remaining notes are on the crystal's structure and ground state.", "r²SCAN can choose the wrong magnetic order, or give one to a crystal that really has none."], "caution": "The crystal's structure or ground state is in some doubt; see the notes after the results.", "structure": {"cell": {"a": 6.053, "c": 7.913}, "sites": [["Rb", "1a", 0, 0, 0], ["Rb", "2d", "1/3", "2/3", 0.3469], ["Na", "1b", 0, 0, 0.5], ["Ru", "2d", "1/3", "2/3", 0.7821], ["O", "2d", "1/3", "2/3", 1.0025], ["O", "6i", 0.1771, 0.8229, 0.6935]], "relaxed_in": "r²SCAN", "starting_structure": "a calculated one from the Materials Project"}, "values": {"band_gap_eV": 2.58, "gap_type": "indirect", "least_direct_gap_eV": 2.63, "sizes_of_the_largest_moments_within_atomic_spheres_μB": {"Ru": 0.81, "O": 0.18}}, "ground_state": {"method": "r²SCAN", "program": "dft", "energy_above_hull_meV_per_atom": 1, "band_gap_eV": 1.26, "magnetic_order": "antiferromagnetic"}, "notes_on_the_results": {"notes": ["The remaining notes are on the crystal's structure and ground state.", "The ground state leaves out spin–orbit coupling, which is strong on Ru, and can change or remove the moments, and with them the order and any gap."]}, "run_times": {"this_property": ["HSE06 single point with band energies (28 atoms, 18 k-points, bands at 8 k-points, spin-polarised): 73 s on 16 vCPUs (AMD EPYC)."]}}